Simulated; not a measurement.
{"series": "Loss of Me from MHMe2 as a radical, in the gas", "what_changes": "the central atom, M", "about": "These values are gathered from the members' own records, and the series may have further members that aren't given here. A pair of members is compared in the methods that have both. The methods disagree on it if two put it in opposite orders, each by more than any stated margin, and it's otherwise too close to tell if one is within that margin. Signs are counted likewise. A percentage is null where the mean size is within the margin. Agreement between methods doesn't show that they're right.", "quantities": [{"quantity": "the reaction's enthalpy at 298 K, in kJ/mol", "methods_and_checks": ["Single points, in Gaussian bases, on PBE0-D3(BJ) structures, with shared vibrational and spin–orbit terms. CCSD(T) is in a triple-zeta basis, with MP2's correction to quadruple zeta. A member may never have been made. The check that follows covers only the members that are marked as within it. On 36 measured main-group bond enthalpies (nearly all to H, halogens or alkyls, and none of them to Ga or In), ωB97M-V is off by a mean of 10 kJ/mol (3.1%), and passes the marks that were set beforehand."], "members": [{"member": "BHMe2", "ωB97M-V": 444.6, "PBE0-D3(BJ)": 428.4, "r²SCAN-D4": 407.4, "ωB97M(2)": 442.0, "CCSD(T)": 432.5}, {"member": "AlHMe2", "ωB97M-V": 355.6, "PBE0-D3(BJ)": 331.8, "r²SCAN-D4": 319.4, "ωB97M(2)": 351.2, "CCSD(T)": 343.5}, {"member": "GaHMe2", "ωB97M-V": 317.1, "PBE0-D3(BJ)": 307.8, "r²SCAN-D4": 293.4, "ωB97M(2)": 321.7, "CCSD(T)": 319.2}, {"member": "InHMe2", "ωB97M-V": 271.1, "PBE0-D3(BJ)": 258.8, "r²SCAN-D4": 241.5, "ωB97M(2)": 272.0, "CCSD(T)": 267.1}], "agreement": {"margin": 4.0, "all methods": {"on_each_member's_sign": {"agree": 4, "disagree": 0}, "on_each_pair's_order": {"agree": 6, "disagree": 0}}, "PBE0-D3(BJ) against ωB97M-V": {"on_each_member's_sign": {"agree": 4, "disagree": 0}, "on_each_pair's_order": {"agree": 6, "disagree": 0}, "mean_difference": -15.4, "mean_absolute_difference_as_percent_of_the_mean_size": 4.4, "mean_absolute_difference_in_changes_between_members_as_percent_of_their_mean_size": 8.5}, "r²SCAN-D4 against ωB97M-V": {"on_each_member's_sign": {"agree": 4, "disagree": 0}, "on_each_pair's_order": {"agree": 6, "disagree": 0}, "mean_difference": -31.7, "mean_absolute_difference_as_percent_of_the_mean_size": 9.1, "mean_absolute_difference_in_changes_between_members_as_percent_of_their_mean_size": 8.4}, "ωB97M(2) against ωB97M-V": {"on_each_member's_sign": {"agree": 4, "disagree": 0}, "on_each_pair's_order": {"agree": 6, "disagree": 0}, "mean_difference": -0.375, "mean_absolute_difference_as_percent_of_the_mean_size": 0.9, "mean_absolute_difference_in_changes_between_members_as_percent_of_their_mean_size": 5.5}, "CCSD(T) against ωB97M-V": {"on_each_member's_sign": {"agree": 4, "disagree": 0}, "on_each_pair's_order": {"agree": 6, "disagree": 0}, "mean_difference": -6.53, "mean_absolute_difference_as_percent_of_the_mean_size": 2.2, "mean_absolute_difference_in_changes_between_members_as_percent_of_their_mean_size": 9.1}}}, {"quantity": "the length of the bond that breaks, in Å", "methods_and_checks": ["Relaxed in PBE0-D3(BJ), in the DFT code. On 33 measured gas-phase bond lengths, PBE0-D3(BJ) is off by a mean of 0.009 Å (0.5%), and passes the marks that were set beforehand."], "members": [{"member": "BHMe2", "PBE0-D3(BJ)": 1.557}, {"member": "AlHMe2", "PBE0-D3(BJ)": 1.954}, {"member": "GaHMe2", "PBE0-D3(BJ)": 1.959}, {"member": "InHMe2", "PBE0-D3(BJ)": 2.159}]}]}